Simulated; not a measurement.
{"formula": "Sc3Ni8In", "space_group": "R3m", "property": "plasma frequency and Fermi velocity", "method": {"name": "r²SCAN", "program": "The DFT code and BoltzTraP2 26.3.1", "known_error": "In our tests on 28 metals, its plasma frequencies missed the measured ones by 13% in the median and were mostly too high, most of all in the magnets Fe and FeSn, at 1.7 and 2.6 times the measured."}, "notes": ["BoltzTraP2 interpolated the bands from 396 irreducible k-points. The sums over the Fermi surface are at 300 K, without spin–orbit coupling. The plasma frequency is Drude's, unscreened. All electrons are taken to have one mean free path λ, which isn't calculated. Correlations that make electrons heavier are left out."], "values": {"plasma_frequency_eV": 2.87, "rms_fermi_velocity_1e5_m_per_s": 2.27, "resistivity_times_mean_free_path_1e-16_ohm_m2": 14.3, "lowest_plasma_frequency_eV": 2.59, "highest_plasma_frequency_eV": 3.0, "resistivity_times_mean_free_path_along_best_axis_1e-16_ohm_m2": 13.1, "resistivity_times_mean_free_path_along_worst_axis_1e-16_ohm_m2": 17.3}, "structure": {"cell": {"a": 4.836, "c": 23.757}, "sites": [["Sc", "3a", 0, 0, 0], ["Sc", "3a", 0, 0, 0.1263], ["Sc", "3a", 0, 0, 0.5049], ["Ni", "3a", 0, 0, 0.3145], ["Ni", "3a", 0, 0, 0.8142], ["Ni", "9b", 0.1665, 0.8335, 0.3988], ["Ni", "9b", 0.1675, 0.8325, 0.8971], ["In", "3a", 0, 0, 0.6284]], "relaxed_in": "r²SCAN", "starting_structure": "a calculated one from the Alexandria database"}, "ground_state": {"method": "r²SCAN", "program": "dft", "energy_above_hull_meV_per_atom": 0, "magnetic_order": "none"}, "notes_on_the_results": {"notes": ["The plasma frequency is 3.00 eV in the ab plane and 2.59 along c, with a root mean square of 2.87. On their own k-mesh, these sums have 0.81 states per eV and atom at the Fermi level.", "The resistivity times λ is 13.1 × 10⁻¹⁶ Ω m² in the ab plane and 17.3 along c, with a harmonic mean of 14.3."]}, "run_times": {"this_property": ["r²SCAN single point with band energies (12 atoms, 256 k-points, bands at 58 k-points): 37 s on 4 vCPUs (AMD EPYC).", "r²SCAN single point with band energies, 4 runs (12 atoms, 256 k-points): from 17 s (bands at 144 k-points) to 35 s (bands at 320 k-points) on 16 vCPUs, summing to 1.8 min.", "BoltzTraP2, band interpolation and Boltzmann transport, 3 runs (12 atoms, 8 bands): from 4 s (144 irreducible k-points) to 6 s (396 irreducible k-points) on 4 vCPUs (AMD EPYC), summing to 15 s.", "Together these used 33 vCPU-minutes."]}}